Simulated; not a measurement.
{"formula": "YAg(CO3)2", "space_group": "C2/c", "property": "orbital make-up of the electronic states", "method": {"name": "r²SCAN, with Löwdin's projections of the states", "program": "our DFT code", "known_error": "In our tests on 61 crystals, our DFT code and VASP agreed within 0.05 eV on a centre and 1 point on a share nine times in ten, but another choice of orbitals often changes a share by 10 to 60% of itself, and typically moves a centre by 0.1 eV, or by 0.3 for an early metal's d and 0.7 for a metal's p."}, "notes": ["Our DFT code projects the states on free atoms' orbitals, made orthogonal by Löwdin's method, and our own script averages over energy, so counts and shares are approximate.", "A shell's centre is the mean energy of the middle 80% of its filled states, over all its element's atoms, and its marks are the means around their 10% and 90% points. Its count includes its share of the bonds, so a formally empty shell has one too.", "What a shell has below the lowest energy that is counted, as in the 2s bands of N, O and F, is left out, so its count can be short.", "Energies are from the valence-band top, and states are counted down to −12 eV. A shell may have gaps between its marks, so its centre is a mean and needn't be a level. Weight in a distant band can pull a mark far out, and the centre too.", "The shares of the highest filled and the lowest empty state are means over any states that are degenerate with them. Those within 0.3 eV can differ, since a flatter band nearby can outweigh that state.", "The d shell of Y is wide enough to take in part of the neighbours' states, so its weight in the filled states can be too high.", "The remaining notes are on the crystal's structure and ground state.", "r²SCAN puts Cu's and Ag's filled d levels too high, so such a compound's gap is typically 0.8 to 1.5 eV too narrow, and can close."], "caution": "Some of these results are doubtful; see the notes after them.", "values": {"filled_shells": {"Ag 4d": {"electrons_per_atom": 9.9, "centre_eV": -1.49, "lower_mark_eV": -2.8, "upper_mark_eV": -0.5}, "Y 4d": {"electrons_per_atom": 1.1, "centre_eV": -4.67, "lower_mark_eV": -8.2, "upper_mark_eV": -1.5}, "C 2p": {"electrons_per_atom": 1.4, "centre_eV": -6.65, "lower_mark_eV": -7.3, "upper_mark_eV": -5.8}, "O 2p": {"electrons_per_atom": 4.7, "centre_eV": -3.84, "lower_mark_eV": -7.8, "upper_mark_eV": -1.2}}, "shares_within_0.3_eV_of_the_valence_band_top_percent": {"Ag 4d": 54, "O 2p": 35, "Y 4d": 1, "the rest": 9}, "shares_within_0.3_eV_of_the_conduction_band_bottom_percent": {"O 2p": 8, "Ag 4d": 5, "Y 4d": 2, "C 2p": 1, "the rest": 84}, "shares_of_the_highest_filled_state_percent": {"Ag 4d": 53, "O 2p": 38, "Y 4d": 1, "the rest": 7}, "shares_of_the_lowest_empty_state_percent": {"O 2p": 7, "Ag 4d": 6, "Y 4d": 2, "the rest": 85}}, "structure": {"cell": {"a": 9.583, "b": 8.234, "c": 7.195, "beta": 119.97}, "sites": [["Ag", "4e", 0, 0.0704, 0.25], ["Y", "4e", 0, 0.5873, 0.25], ["C", "8f", 0.239, 0.3642, 0.2792], ["O", "8f", 0.0932, 0.3753, 0.1169], ["O", "8f", 0.1537, 0.2151, 0.7327], ["O", "8f", 0.2364, 0.0565, 0.5526]], "relaxed_in": "r²SCAN", "starting_structure": "a calculated one from the Alexandria database"}, "ground_state": {"method": "r²SCAN", "program": "our DFT code", "energy_above_hull_meV_per_atom": 9, "magnetic_order": "none"}, "notes_on_the_results": {"notes": ["The rest of the states lies in shells that aren't named, such as most elements' outer s, or in no orbital, as between the atoms. At the conduction-band bottom it is so large that the named shells are a poor description. Most metals' empty p shells aren't projected on, so their neighbours' counts and shares take in part of that weight."]}, "run_times": {"this_property": ["Our DFT code, r²SCAN single point with density of states (20 atoms, 100 k-points, 900-point k-mesh for the density of states): 30 s on 16 vCPUs (AMD EPYC)."]}}